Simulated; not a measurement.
{"formula": "W2Ga5", "space_group": "P4/mbm", "property": "surface energy and work function", "of": {"face": "(1 1 0)", "termination": "WGa2, with 2 Ga at 0.75 Å beneath it as cut"}, "method": {"name": "r²SCAN on a slab", "program": "dft", "known_error": "In our r²SCAN tests, work functions were 0.2 eV too low on average and up to 0.7 (37 faces of 16 crystals), and five elements' mean surface energies within 21% of measurement; compounds' are untested."}, "notes": ["The surface stress is rough: in our test on one face of a metal, it went from 0.8 to 1.9 N/m with the mesh and the thickness.", "The cut breaks 23.0 W–Ga (2.74 Å) and 11.5 Ga–Ga (2.67 Å) bonds per nm², for the two new faces together.", "The slab is bare and stoichiometric. A learned potential (PET-OMat) chose its cut and starting positions, from which r²SCAN relaxed it. A reconstruction may have been missed, and no other thickness was tried.", "The values leave out spin–orbit coupling."], "structure": {"cell": {"a": 9.075, "c": 2.706}, "sites": [["W", "4g", 0.1794, 0.6794, 0], ["Ga", "2c", 0, 0.5, 0.5], ["Ga", "8j", 0.0583, 0.1993, 0.5]], "relaxed_in": "r²SCAN", "starting_structure": "a calculated one from the Materials Project", "slab": {"atoms": 28, "thickness_A": 12.8, "surface_cell": {"a": 2.71, "b": 12.83, "gamma": 90.0}}}, "values": {"surface_energy_J_per_m2": 1.5, "work_function_eV": 4.87, "tensile_surface_stress_averaged_over_directions_N_per_m": 2.3, "outer_atoms_move_out_from_slab_middle_A": {"W": -0.23, "Ga": 0.19}}, "ground_state": {"method": "r²SCAN", "program": "dft", "energy_above_hull_meV_per_atom": 125, "magnetic_order": "none"}, "notes_on_the_results": {"notes": ["Another cut of this face gives 1.47 J/m²."]}, "run_times": {"this_property": ["The learned potential PET-OMat, first guess at the structure, which DFT may not use (14 atoms): 7 s on 4 vCPUs (AMD EPYC).", "The learned potential PET-OMat, screening and relaxations of candidate slabs, 4 runs (at most 112 atoms): from 62 s (1 face) to 4.8 min (9 faces) on 16 vCPUs (AMD EPYC), summing to 9.2 min.", "r²SCAN relaxation in a fixed cell, 7 runs (cell with vacuum): from 21 s (28 atoms, 42 k-points, 7 steps) to 3.0 min (56 atoms, 28 k-points, 7 steps) on 16 vCPUs (AMD EPYC), summing to 12 min.", "r²SCAN single point, 11 runs: from 18 s (14 atoms, 960 k-points) to 3.0 min (70 atoms, 36 k-points, cell with vacuum) on 16 vCPUs (AMD EPYC), summing to 12 min.", "Together these used 8.8 vCPU-hours.", "These runs were for 7 cuts of its faces together."]}}